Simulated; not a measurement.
{"formula": "C8H7BrN2", "space_group": "P2_1/c", "property": "band gap", "method": {"name": "HSE06, without phonons or spin–orbit coupling, but for the values that name the coupling", "program": "dft", "known_error": ""}, "notes": ["Coordinates of k are in the reciprocal axes of the conventional cell."], "values": {"band_gap_eV": 3.81, "gap_type": "direct", "valence_top_at": "zone-boundary point k = (0.5, 0, 0)", "conduction_bottom_at": "zone-boundary point k = (0.5, 0, 0)", "least_direct_gap_eV": 3.81, "band_gap_with_spin_orbit_eV": 3.81}, "structure": {"cell": {"a": 3.863, "b": 17.733, "c": 11.13, "beta": 90.51}, "sites": [["C", "4e", 0.0602, 0.1524, 0.048], ["C", "4e", 0.0782, 0.6492, 0.6998], ["C", "4e", 0.0922, 0.0914, 0.8559], ["C", "4e", 0.1147, 0.7126, 0.5069], ["C", "4e", 0.1633, 0.0918, 0.9804], ["C", "4e", 0.3537, 0.7266, 0.1619], ["C", "4e", 0.3879, 0.6863, 0.0567], ["C", "4e", 0.4457, 0.1116, 0.4603], ["H", "4e", 0.1084, 0.1544, 0.1439], ["H", "4e", 0.1363, 0.6535, 0.795], ["H", "4e", 0.2573, 0.1146, 0.5326], ["H", "4e", 0.2975, 0.045, 0.0223], ["H", "4e", 0.3123, 0.0929, 0.3788], ["H", "4e", 0.3624, 0.569, 0.0141], ["H", "4e", 0.4355, 0.7169, 0.2534], ["N", "4e", 0.1802, 0.7085, 0.6307], ["N", "4e", 0.2413, 0.7237, 0.9619], ["Br", "4e", 0.2401, 0.0092, 0.7607]], "relaxed_in": "r²SCAN+rVV10", "starting_structure": "a measured one from the Crystallography Open Database"}, "ground_state": {"method": "r²SCAN+rVV10", "program": "dft", "energy_above_hull_meV_per_atom": 285, "band_gap_eV": 3.1, "magnetic_order": "none"}, "notes_on_the_results": {"notes": ["Spin–orbit coupling doesn't change the gap in r²SCAN on this structure, and so is taken not to change HSE06's."]}, "run_times": {"this_property": ["HSE06 single point with band energies (72 atoms, 10 k-points, bands at 6 k-points): 37 s on 32 vCPUs (Intel Xeon).", "r²SCAN single point, 2 runs (72 atoms): 14 s (12 k-points) and 37 s (60 k-points) on 16 vCPUs (Intel Xeon).", "r²SCAN single point with band energies, 2 runs (72 atoms, 12 k-points): 16 s (bands at 5 k-points) and 33 s (bands at 43 k-points) on 16 vCPUs (Intel Xeon).", "r²SCAN+SOC single point with band energies (72 atoms, 12 k-points, with a search for the band edges over many further k-points): 45 s on 16 vCPUs (Intel Xeon).", "Together these used 58 vCPU-minutes.", "Of these, the runs added for a study of the band edges with spin–orbit coupling (methods run: r²SCAN, r²SCAN+SOC) used 39 vCPU-minutes.", "A calculation may also rest on runs that weren't added for it."]}}